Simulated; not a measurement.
{"formula": "Y2RuInC", "space_group": "P4/mmm", "property": "optical response and colour of a metal", "method": {"name": "r²SCAN", "program": "dft", "known_error": "In our tests on 21 metals, its reflectance near 633 nm missed the measured one by 4 percentage points in the median, but by 19 to 28 in copper, TiN and AuAl₂, and in an earlier test by 38 in VN."}, "notes": ["The spectrum is that of independent particles, without local fields or spin–orbit coupling. The free electrons' damping isn't calculated, but taken as 0.1 eV. The transitions between bands are smeared by 0.1 eV, and their lifetimes, which would smooth peaks and dips, are left out.", "A reflectance is a flat surface's at normal incidence, and the colour is that of its mirror reflection in daylight. They and ε are means over polarisations. The film is free-standing and has that mean ε, and the sunlight is AM1.5G. The sphere is far smaller than the wavelength, and a value for a range is a mean over photon energy.", "The lowest plasmon is taken as the first energy at which ε₁ rises through zero with an ε₂ under 2, or under 5 if that zero is sharp. The strongest peak of energy loss can lie far higher. Over 8 eV ε₁ often grazes zero, so the plasmon can be many eV wide, and another zero could have counted. Its energy hasn't been tested against measurement."], "values": {"unscreened_plasma_energy_of_free_electrons_eV": 4.24, "least_unscreened_plasma_energy_over_polarisations_eV": 3.92, "polarisation_of_plasmon_and_onset": "along c", "lowest_plasmon_eV": 14.68, "interband_onset_eV": null, "reflectance_percent": {"450 nm": 57, "550 nm": 50, "633 nm": 50, "650 nm": 50}, "permittivity_at_633_nm": {"ε1": 2.8, "ε2": 19}, "interband_ε2": {"0.5 eV": 31, "0.75 eV": 22, "1 eV": 19, "1.25 eV": 18, "1.5 eV": 20, "2 eV": 19, "3 eV": 12, "5 eV": 6.0}, "colour_CIELAB": {"L*": 77, "a*": 1, "b*": -5, "C*": 5}, "sunlight_absorbed_by_an_opaque_piece_percent": 46, "daylight_through_a_10_nm_film_percent": 24, "width_of_hyperbolic_range_eV": 0.0, "absorption_of_a_small_sphere_in_water_um2_per_um3": {"400 to 700 nm": 14, "700 to 1350 nm": 6.8}, "mean_interband_ε2_from_800_to_2500_nm": 21}, "structure": {"cell": {"a": 5.018, "c": 3.932}, "sites": [["Y", "2e", 0, 0.5, 0.5], ["Ru", "1a", 0, 0, 0], ["In", "1c", 0.5, 0.5, 0], ["C", "1b", 0, 0, 0.5]], "relaxed_in": "r²SCAN", "starting_structure": "a calculated one from the Alexandria database"}, "ground_state": {"method": "r²SCAN", "program": "dft", "energy_above_hull_meV_per_atom": 0, "magnetic_order": "none"}, "notes_on_the_results": {"notes": ["The free electrons' plasma energy is 4.24 eV (3.9 across c and 4.8 along c). The plasmon is given for light polarised along c, where the crystal conducts best. That polarisation's ε₁ first rises through zero at 0.94 eV, but with an ε₂ of 26 that is too damped to count as a plasmon. The lowest zero that is sharp, or has little loss, is the plasmon at 14.68 eV.", "Up to 8 eV, the mean ε₂ of the transitions between bands has a local peak of 7.9 at 6.1 eV. For light polarised along c, the ε₂ of the transitions between bands is already over 1 at 0.3 eV, the lowest energy that is looked at, so no onset is given. A clear window, in which it stays under 1 just above the plasmon, is looked for only where the plasmon lies under 5 eV.", "At 633 nm, by axis, ε is 7.0 + 15i across c and −5.5 + 28i along c. Depending on the polarisation, it reflects 44% across c and 63% along c, a contrast of 19 points.", "The absorption of a small sphere of it in water has no strong, clear peak between 0.5 and 5 eV, but rises to 77 μm² per μm³ by 5 eV. The sphere's plasmon needs ε₁ near −3.5 and a small ε₂.", "From 1.62 eV to 2.77 eV, ε₁ is negative for one polarisation and positive for another, and that is the widest of several such stretches. But to count as hyperbolic it has to be larger in size than ε₂ in both, and no such range is 0.05 eV wide. Within that stretch it comes nearest at 2.38 eV, where ε is 5.6 + 17i across c and −7.3 + 22i along c."]}, "run_times": {"this_property": ["r²SCAN single point with independent-particle optics (5 atoms, 588 k-points, 294-point k-mesh for the optics, 75 bands, k·p interpolation between the k-points): 28 s on 4 vCPUs (AMD EPYC)."]}}